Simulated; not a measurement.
{"formula": "LaFe4Sb12", "space_group": "Im-3", "property": "the elastic constants, and the bulk, shear and Young's moduli", "method": {"name": "small strains, starting from the crystal as relaxed in vdW-DF2", "program": "VASP 6.6.1", "run_in": "vdW-DF2", "as_run": ["VASP strained the relaxed crystal, in vdW-DF2."], "in_general": "The cell is strained slightly along each independent direction, its atoms are relaxed, and the elastic constants are read from the stresses, in the ground state's own method and magnetic order. The moduli are Hill's means for a dense polycrystal at 0 K. They say how a perfect crystal gives at first, and nothing of when it yields or breaks. Our DFT code, VASP or ABINIT gives the forces and stresses, and our own scripts fit the constants to them. Outside our DFT code they also relax the atoms, and they correct VASP's stress for its cutoff."}, "notes": ["VASP strained the relaxed crystal, in vdW-DF2."], "structure": {"cell": {"a": 9.547}, "sites": [["La", "2a", 0, 0, 0], ["Fe", "8c", 0.25, 0.25, 0.25], ["Sb", "24g", 0, 0.1609, 0.334]], "relaxed_in": "vdW-DF2", "starting_structure": "a calculated one from the Materials Project"}, "values": {"bulk_modulus_in_GPa": null, "shear_modulus_in_GPa": null, "Young's_modulus_in_GPa": null}, "notes_on_the_results": {"notes": ["Stiffness: no result. A strained cell's calculation didn't finish."]}, "run_times": {"this_calculation": ["The learned potential PET-OMat, finite-difference Hessian to precondition DFT's relaxation (17 atoms): 12 s on 4 vCPUs (AMD EPYC).", "VASP, vdW-DF2 relaxation in a fixed cell for the elastic constants, unfinished (17 atoms, 7×7×7 k-mesh, spin-polarised): 10 h on 32 vCPUs (AMD EPYC).", "Together these used 320 vCPU-hours."]}}